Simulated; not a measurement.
{"formula": "CsSmSiS4", "space_group": "P2_12_12_1", "property": "point defect", "of": {"defect": "Si on S's site", "site": ["S", "4a", 0.1181, 0.0651, 0.221]}, "method": {"name": "r²SCAN+rVV10 supercell at one k-point, searched from several starting structures in PBEsol, corrected for its size, and set against HSE06's band edges", "program": "VASP 6.6.1, with our DFT code for the band edges and the permittivity, and pydefect 0.10.1 for the correction", "known_error": "This sort of defect wasn't checked systematically, but donors' levels deeper than 0.1 eV were 0.4 eV from measured ones on average, and anion vacancies' 0.6 eV, and localised holes were up to 0.8 eV too deep; formation energies were 0.5 eV off for Schottky and Frenkel pairs, nearly all in halides, and a like calculation of neutral oxygen vacancies was 0.8 eV off."}, "notes": ["Charges from +2 to −2 were calculated, in a supercell of 112 atoms whose images lie 13.4 Å apart. There, at one mean-value k-point, away from Γ, VASP relaxed 17 defect structures with PBEsol, and then, with r²SCAN+rVV10, the best at each charge that the defect held. A relaxation stops, often at its first step in the second functional, once it is predicted to gain under 4 meV more in the first or 8 meV in the second, and that gain is counted. One that runs out of steps may have up to 50 meV left. The size correction (after Kumagai and Oba) uses a static permittivity of 6.3 to 11.0 by axis. Of three sites it is on the one that is lowest at a charge of −2, by 0.58 and 0.65 eV in PBEsol. Its other charges were started only there, and on another site its levels may differ. Of the four sites that S has, only three were calculated.", "The competing phases have Sm only as trivalent, so a real phase with another valence could raise the defect's least cost.", "The remaining notes are on the crystal's structure and ground state.", "Sm is calculated as trivalent, with its 4f electrons held in the core, so their moment and levels are left out. Its PAW file is pslibrary's, regenerated with an added f projector that was set by agreement with VASP.", "Sm's empty 4f level may really lie below the conduction band, and narrow the gap.", "The gap in r²SCAN+rVV10 is usually too narrow, unless a real 4f level lies inside it."], "caution": "Some of these results are doubtful; see the notes after them.", "values": {"host_band_gap_eV": 3.82, "stable_charges": [2, 1, 0, -1, -2], "transition_levels": [{"charges": "+2/+1", "above_valence_band_eV": 1.42, "below_conduction_band_eV": 2.4}, {"charges": "+1/0", "above_valence_band_eV": 1.81, "below_conduction_band_eV": 2.01}, {"charges": "0/-1", "above_valence_band_eV": null, "below_conduction_band_eV": null}, {"charges": "-1/-2", "above_valence_band_eV": 3.03, "below_conduction_band_eV": 0.79, "kind": "hole localised at the defect"}], "formation_energy_with_fermi_level_at_valence_band_top_eV": {"+2": -0.33, "+1": 1.08, "0": 2.89, "-1": 5.54, "-2": 8.57}, "formation_energy_with_fermi_level_in_mid_gap_eV": 2.89, "growth_for_these_energies": {"favours_the_defect": "most", "chemical_potentials_from_elements_at_0_K_eV": {"Si": 0.0, "S": -1.64}, "in_equilibrium_with": ["elemental Si", "solid CsSmS₂ from the Materials Project"]}, "opposite_growth": {"chemical_potentials_from_elements_at_0_K_eV": {"Si": -2.92, "S": 0.0}, "in_equilibrium_with": ["solid CsS₃ from the Materials Project", "solid SmS₂ from the Materials Project"], "adds_to_formation_energy_eV": 4.56}, "unpaired_electrons": {"+2": 0, "+1": 1, "0": 0, "-1": 1, "-2": 0}, "capture_of_a_carrier": {"charge_before": 1, "captures": "electron", "zero_phonon_line_eV": 2.01, "relaxation_energy_eV": 0.55, "mean_phonon_energy_meV": 33, "huang_rhys_factor": null, "classical_barrier_to_nonradiative_capture_eV": 0.98, "emission_peak_if_radiative_eV": 1.47, "emission_width_at_300_K_eV": 0.42}}, "structure": {"cell": {"a": 6.378, "b": 6.708, "c": 17.629}, "sites": [["Cs", "4a", -0.0032, 0.0098, 0.0325], ["Sm", "4a", 0.2069, 0.5164, 0.728], ["Si", "4a", 0.2109, 0.0182, 0.3353], ["S", "4a", 0.0517, 0.5147, 0.0933], ["S", "4a", 0.0698, 0.7489, 0.8564], ["S", "4a", 0.1061, 0.246, 0.8482], ["S", "4a", 0.1181, 0.0651, 0.221]], "relaxed_in": "r²SCAN+rVV10", "starting_structure": "a measured one from the Crystallography Open Database"}, "ground_state": {"method": "r²SCAN+rVV10", "program": "our DFT code", "energy_above_hull_meV_per_atom": 0, "magnetic_order_without_4f_moments": "none"}, "notes_on_the_results": {"notes": ["Aligned by the mean electrostatic potential, HSE06's valence-band top lies 0.41 eV below r²SCAN+rVV10's, and its conduction-band bottom 0.23 eV above r²SCAN+rVV10's, whose gap is 3.17 eV with the supercell's settings. The 4f electrons of Sm are held in the core, so any band edge, level or trapping that they would bring is left out. Unless it is said below, a deep level stays put while those edges move, so its depth changes by that edge's shift.", "The level (0/−1) isn't settled, since if the localised hole comes out too deep, it comes out too near the valence band. The crossing (0/−2) doesn't depend on that, and lies 2.84 eV above the valence-band top. At the level (−1/−2) the hole is localised on a single Si (one with 1 Si neighbour). Its energy is taken from the orbital that it empties, in the distorted cell with that orbital filled, since r²SCAN would spread it out, and moves with the valence-band top from r²SCAN to HSE06. In our tests holes that spread this far over their neighbours came out 0.2 to 0.3 eV too deep in a cell of the usual size.", "At a charge of −2, it has 1 Si at 2.23 Å and 2 Sm at 2.88 to 3.03 Å, where S had 1 Si at 2.12 Å and 2 Sm at 2.83 to 3.02 Å, and lies 0.5 Å off the site. At a charge of 0, it has 1 Si at 2.25 Å, 1 S at 2.39 Å and 2 Sm at 3.10 to 3.16 Å, where S had 1 Si at 2.12 Å and 2 Sm at 2.83 to 3.02 Å (of which 1 Sm is now 3.27 Å away), and lies 0.6 Å off the site. At a charge of +1, with one unpaired electron and 62% of the atoms' spin on one Si and one S, it has 1 S at 2.32 Å, 1 Si at 2.36 Å and 2 Sm at 2.98 to 3.10 Å, where S had 1 Si at 2.12 Å and 2 Sm at 2.83 to 3.02 Å, and lies 0.3 Å off the site, and one S atom has moved 1.3 Å towards the defect's site. At a charge of +2, it has 2 S at 2.33 Å, 1 Si at 2.36 Å and 1 Sm at 2.97 Å, where S had 1 Si at 2.12 Å and 2 Sm at 2.83 to 3.02 Å (of which 1 Sm is now 3.19 Å away), and lies 0.6 Å off the site, and one S atom has moved 1.1 Å towards the defect's site. At a charge of −1 the defect has the localised hole. 35% of its orbital is on one Si, with 11% on one S and 32% in all on four Sm nearby. The Si's bond to Si, of 2.23 Å, lengthens by 0.04 Å. Farther out, one S at 3.56 Å moves most, by 0.22 Å.", "At a charge of +1 the defect can capture an electron from the conduction-band bottom, which frees 2.01 eV. The atoms then move, by 13.6 amu^½ Å in mass-weighted distance, and give 0.55 eV to phonons, so the emission peaks at 1.47 eV. Of that relaxation, 0.17 eV is the correction for the cell's size, mostly for the ions' polarisation beyond it. The motion and its forces are only those within the cell. By the forces that set off that motion, the phonons' mean energy is 33 meV, and so the Huang–Rhys factor is 17. That makes the band 0.31 eV wide at half its height in the cold, and 0.42 eV at 300 K. The two states' parabolas cross 0.98 eV up, which is the classical barrier to capture without light. Any error in HSE06's gap passes into these energies. Stiff modes rule the phonons' mean energy, and far softer ones the atoms' motion, so that Huang–Rhys factor can't be trusted. In our tests in GaN, this method's emission peaks were 0.15 to 0.9 eV too low.", "By this method a hole also traps itself in the perfect crystal, by 0.36 eV, so no more than the rest of its depth binds it to the defect.", "These numbers aren't settled, and are only for information. Counted from the valence-band top, the runs put the level (0/−1) at 2.65 eV.", "With the Fermi level less than 0.17 eV above the valence-band top its energy is below zero, so it would form until it had pushed the Fermi level back.", "The charge −1 is stable by only 0.19 eV, which is within this method's error, so it may not be stable at all. Only the nearest neighbours are listed, so longer bonds may be left out. HSE06 often makes so wide a gap too narrow, by a few tenths of an eV or, in the widest, by over 2 eV, so levels may lie further from one edge or both than is given, and one just inside the true gap may be missed. The edges' error also passes into the formation energies of charged states, and of those with a shallow or localised carrier."]}, "run_times": {"this_property": ["Our DFT code, r²SCAN single point, 2 runs (28 atoms): 24 s (12 k-points) and 89 s (60 k-points) on 4 vCPUs (Intel Xeon).", "Our DFT code, r²SCAN single point with band energies, 3 runs (28 atoms): from 26 s (12 k-points, bands at 13 k-points) to 70 s (36 k-points, bands at 4 k-points) on 4 vCPUs, summing to 2.3 min.", "Our DFT code, HSE06 single point with band energies (28 atoms, 8 k-points, bands at 2 k-points): 3.4 min on 32 vCPUs (Intel Xeon).", "Our DFT code, r²SCAN DFPT Γ-point phonons, permittivity and Born charges with their ground state (28 atoms, 12 k-points, 72-point k-mesh for the field's response in a reduced basis): 9.1 min on 16 vCPUs (AMD EPYC).", "pydefect, finite-size charge corrections, 30 runs: 2 to 6 s each on 4 vCPUs, summing to 84 s.", "Its runs, timed or not, include those on the perfect crystal, and any on an element, but not those behind its hull of competing phases."]}}